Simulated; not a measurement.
{"formula": "Y2Sc", "space_group": "C2/m", "property": "orbital make-up of the electronic states", "method": {"name": "r²SCAN, with Löwdin's projections of the states", "program": "our DFT code", "known_error": "In our tests on 61 crystals, our DFT code and VASP agreed within 0.05 eV on a centre and 1 point on a share nine times in ten, but another choice of orbitals often changes a share by 10 to 60% of itself, and typically moves a centre by 0.1 eV, or by 0.3 for an early metal's d and 0.7 for a metal's p."}, "notes": ["Our DFT code projects the states on free atoms' orbitals, made orthogonal by Löwdin's method, and our own script averages over energy, so counts and shares are approximate.", "A shell's centre is the mean energy of the middle 80% of its filled states, over all its element's atoms, and its marks are the means around their 10% and 90% points. Its count includes its share of the bonds, so a formally empty shell has one too.", "Energies are from the Fermi level, and states are counted down to −17 eV. A shell may have gaps between its marks, so its centre is a mean and needn't be a level. Weight in a distant band can pull a mark far out, and the centre too.", "Densities of states are of both spins, and are converged to about 5%, except beside narrow peaks and in dips. Those at the Fermi level are averaged over about 0.1 eV, so beside a steep edge they take in its tail.", "The rest of the states lies in shells that aren't named, such as most elements' outer s, or in no orbital, as between the atoms. Most metals' empty p shells aren't projected on, so their neighbours' counts and shares take in part of that weight.", "The d shells of Y and Sc are wide enough to take in part of the neighbours' states, so their weight in the filled states and at the Fermi level can be too high.", "The remaining notes are on the crystal's structure and ground state.", "r²SCAN can give a metal moments that are too large, or that the real one lacks, and can choose the wrong order."], "caution": "The crystal's structure or ground state is in some doubt; see the notes after the results.", "values": {"filled_shells": {"Y 4d": {"electrons_per_atom": 2.1, "centre_eV": -0.98, "lower_mark_eV": -2.1, "upper_mark_eV": -0.2}, "Sc 3d": {"electrons_per_atom": 1.7, "centre_eV": -0.76, "lower_mark_eV": -1.8, "upper_mark_eV": -0.2}}, "states_at_the_fermi_level_per_eV_per_atom": 0.81, "mean_states_per_eV_per_atom_in_ranges_from_the_fermi_level": {"−1.5 to 0 eV": 1.23, "−0.3 to 0 eV": 1.2, "0 to 0.3 eV": 0.92, "0 to 1.5 eV": 1.55}, "shares_at_the_fermi_level_percent": {"Y 4d": 54, "Sc 3d": 34, "the rest": 12}, "states_at_the_fermi_level_per_eV_per_atom_of_its_element": {"Y 4d": 0.66, "Sc 3d": 0.84}}, "structure": {"cell": {"a": 12.771, "b": 3.555, "c": 8.316, "beta": 104.11}, "sites": [["Y", "4i", 0.1338, 0, 0.0338], ["Y", "4i", 0.184, 0, 0.6365], ["Sc", "4i", 0.4696, 0, 0.6921]], "relaxed_in": "r²SCAN", "starting_structure": "a calculated one from the Alexandria database"}, "ground_state": {"method": "r²SCAN", "program": "our DFT code", "energy_above_hull_meV_per_atom": 31, "magnetic_order": "antiferromagnetic", "kind_of_order_is_decided_in_this_method": false}, "notes_on_the_results": {"notes": ["Within 1.5 eV of the Fermi level the density of states, per eV and atom and averaged over about 0.1 eV, is highest (2.26) at +1.30 eV. Within 1.5 eV of the Fermi level it is lowest (0.81) at the Fermi level.", "The remaining notes are on the crystal's structure and ground state.", "The magnetic order is undecided, since the lowest states are too close to rank with confidence."]}, "run_times": {"this_property": ["Our DFT code, r²SCAN single point with density of states (12 atoms, 150 k-points, 912-point k-mesh for the density of states, spin-polarised): 2.3 min on 16 vCPUs (AMD EPYC)."]}}